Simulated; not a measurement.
{"series": "CH3NC(CH3)NC* + O* → CH2NC(CH3)NC* + OH*, on the clean faces of conductors", "what_changes": "the face", "about": "These values are gathered from the members' own records, and the series may have further members that aren't given here. A pair of members is compared in the methods that have both. The methods disagree on it if two put it in opposite orders, each by more than any stated margin, and it's otherwise too close to tell if one is within that margin. Signs are counted likewise. A percentage is null where the mean size is within the margin. Agreement between methods doesn't show that they're right.", "quantities": [{"quantity": "the reaction's energy, in eV", "methods_and_checks": ["Plane-wave PAW DFT. rev-vdW-DF2 made the structures and vibrations, from starts that learned potentials proposed, and r²SCAN+rVV10, optB88-vdW and RPBE are single points on those structures. optB88-vdW is close kin to rev-vdW-DF2, so their agreement shows little, and RPBE has no dispersion, so it binds large fragments too weakly. A star marks what is adsorbed. Each fragment is alone in its cell on a clean face, where a film that grows is crowded and rough. Energies are electronic, with no zero-point energy unless they say so. Against 9 binding energies of H, O and small molecules on Ru, Rh and Ir, derived from measurements, the mean absolute error was 0.33 eV (29% of the mean size) in rev-vdW-DF2, 0.49 (43%) in r²SCAN+rVV10, 0.33 (29%) in optB88-vdW and 0.29 (25%) in RPBE. In rev-vdW-DF2, all of them were too strong. RPBE's error is mostly that of NH₃ and two alkanes, which it binds too weakly or not at all. In rev-vdW-DF2, 7 differences between them of over 0.2 eV (0.61 on average) were 25% off, and 100% had the right sign. So rev-vdW-DF2 missed our pass mark (0.2 eV and 25%, with differences under 50% off and 85% right in sign). Trends between faces are barely tested. No measured case had a halogen, a precursor or a large ligand, or was on Mo or a compound."], "members": [{"member": "Co(0001)", "rev-vdW-DF2": 0.32, "r²SCAN+rVV10": -0.11, "optB88-vdW": 0.46, "RPBE": 0.67}, {"member": "Ir(111)", "rev-vdW-DF2": -0.14, "r²SCAN+rVV10": -0.19, "optB88-vdW": -0.07, "RPBE": -0.02}, {"member": "Ni(111)", "rev-vdW-DF2": 0.28, "r²SCAN+rVV10": 0.2, "optB88-vdW": 0.32, "RPBE": 0.51}, {"member": "Rh(111)", "rev-vdW-DF2": 0.09, "r²SCAN+rVV10": 0.0, "optB88-vdW": 0.17, "RPBE": 0.28}, {"member": "Ru(0001)", "rev-vdW-DF2": 0.37, "r²SCAN+rVV10": 0.44, "optB88-vdW": 0.44, "RPBE": 0.48}, {"member": "Ru(10-15)", "rev-vdW-DF2": -0.01, "r²SCAN+rVV10": -0.05, "optB88-vdW": 0.05, "RPBE": 0.2}], "agreement": {"margin": 0.05, "all methods but RPBE": {"on_each_member's_sign": {"agree": 3, "disagree": 1, "too_close_to_tell": 2}, "on_each_pair's_order": {"agree": 10, "disagree": 3, "too_close_to_tell": 2}}, "all methods": {"on_each_member's_sign": {"agree": 2, "disagree": 1, "too_close_to_tell": 3}, "on_each_pair's_order": {"agree": 9, "disagree": 4, "too_close_to_tell": 2}}, "r²SCAN+rVV10 against rev-vdW-DF2": {"on_each_member's_sign": {"agree": 3, "disagree": 1, "too_close_to_tell": 2}, "on_each_pair's_order": {"agree": 10, "disagree": 2, "too_close_to_tell": 3}, "mean_difference": -0.103, "mean_absolute_difference_as_percent_of_the_mean_size": 62.8, "mean_absolute_difference_in_changes_between_members_as_percent_of_their_mean_size": 71.8}, "optB88-vdW against rev-vdW-DF2": {"on_each_member's_sign": {"agree": 5, "disagree": 0, "too_close_to_tell": 1}, "on_each_pair's_order": {"agree": 13, "disagree": 0, "too_close_to_tell": 2}, "mean_difference": 0.0767, "mean_absolute_difference_as_percent_of_the_mean_size": 38.0, "mean_absolute_difference_in_changes_between_members_as_percent_of_their_mean_size": 15.0}, "RPBE against rev-vdW-DF2": {"on_each_member's_sign": {"agree": 4, "disagree": 0, "too_close_to_tell": 2}, "on_each_pair's_order": {"agree": 12, "disagree": 0, "too_close_to_tell": 3}, "mean_difference": 0.202, "mean_absolute_difference_as_percent_of_the_mean_size": 100.0, "mean_absolute_difference_in_changes_between_members_as_percent_of_their_mean_size": 41.6}}}, {"quantity": "the barrier, as the rise from the reactants to the highest of them, the top and the products, in eV", "methods_and_checks": ["Plane-wave PAW DFT. rev-vdW-DF2 made the structures and vibrations, from starts that learned potentials proposed, and r²SCAN+rVV10, optB88-vdW and RPBE are single points on those structures. optB88-vdW is close kin to rev-vdW-DF2, so their agreement shows little, and RPBE has no dispersion, so it binds large fragments too weakly. A star marks what is adsorbed. Each fragment is alone in its cell on a clean face, where a film that grows is crowded and rough. Energies are electronic, with no zero-point energy unless they say so. Against 15 barriers of small molecules on Ru, Rh, Ir and NiAl, derived from measurements (three are those of functionals that match molecular beams, one of them RPBE), the mean absolute error was 0.41 eV (46% of the mean size) in rev-vdW-DF2, 0.50 (55%) in r²SCAN+rVV10, 0.35 (39%) in optB88-vdW and 0.16 (18%) in RPBE. On average rev-vdW-DF2 put the 7 from the gas 0.56 eV (77%) too low, the 5 splittings on the surface 0.29 eV (31%) too low and the 3 recombinations 0.28 eV (22%) too high. In rev-vdW-DF2, 29 differences between them of over 0.2 eV (0.87 on average) were 58% off, and 86% had the right sign. So rev-vdW-DF2 missed our pass mark (0.2 eV and 25%, with differences under 50% off and 85% right in sign). RPBE met it. Trends between faces are barely tested. No measured case had a halogen, a precursor or a large ligand, or was on Mo or a silicide."], "members": [{"member": "Co(0001)", "rev-vdW-DF2": 1.32, "r²SCAN+rVV10": 1.15, "optB88-vdW": 1.43, "RPBE": 1.5}, {"member": "Ir(111)", "rev-vdW-DF2": 1.18, "r²SCAN+rVV10": 1.21, "optB88-vdW": 1.28, "RPBE": 1.37}, {"member": "Ni(111)", "rev-vdW-DF2": 1.21, "r²SCAN+rVV10": 1.11, "optB88-vdW": 1.24, "RPBE": 1.32}, {"member": "Rh(111)", "rev-vdW-DF2": 1.3, "r²SCAN+rVV10": 1.32, "optB88-vdW": 1.42, "RPBE": 1.47}, {"member": "Ru(0001)", "rev-vdW-DF2": 1.34, "r²SCAN+rVV10": 1.42, "optB88-vdW": 1.43, "RPBE": 1.47}, {"member": "Ru(10-15)", "rev-vdW-DF2": 1.5, "r²SCAN+rVV10": 1.52, "optB88-vdW": 1.57, "RPBE": 1.68}], "agreement": {"margin": 0.05, "all methods but RPBE": {"on_each_member's_sign": {"agree": 6, "disagree": 0}, "on_each_pair's_order": {"agree": 9, "disagree": 1, "too_close_to_tell": 5}}, "all methods": {"on_each_member's_sign": {"agree": 6, "disagree": 0}, "on_each_pair's_order": {"agree": 9, "disagree": 1, "too_close_to_tell": 5}}, "r²SCAN+rVV10 against rev-vdW-DF2": {"on_each_member's_sign": {"agree": 6, "disagree": 0}, "on_each_pair's_order": {"agree": 9, "disagree": 1, "too_close_to_tell": 5}, "mean_difference": -0.02, "mean_absolute_difference_as_percent_of_the_mean_size": 5.4, "mean_absolute_difference_in_changes_between_members_as_percent_of_their_mean_size": 81.6}, "optB88-vdW against rev-vdW-DF2": {"on_each_member's_sign": {"agree": 6, "disagree": 0}, "on_each_pair's_order": {"agree": 11, "disagree": 0, "too_close_to_tell": 4}, "mean_difference": 0.0867, "mean_absolute_difference_as_percent_of_the_mean_size": 6.6, "mean_absolute_difference_in_changes_between_members_as_percent_of_their_mean_size": 28.9}, "RPBE against rev-vdW-DF2": {"on_each_member's_sign": {"agree": 6, "disagree": 0}, "on_each_pair's_order": {"agree": 11, "disagree": 0, "too_close_to_tell": 4}, "mean_difference": 0.16, "mean_absolute_difference_as_percent_of_the_mean_size": 12.2, "mean_absolute_difference_in_changes_between_members_as_percent_of_their_mean_size": 27.9}}}]}